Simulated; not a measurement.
{"formula": "BaWO4", "space_group": "I4_1/a", "property": "the elastic constants, and the bulk, shear and Young's moduli", "method": {"name": "small strains, starting from the crystal as relaxed in rVV10", "program": "VASP 6.6.1", "run_in": "rVV10", "as_run": ["VASP strained the relaxed crystal, in rVV10."], "in_general": "The cell is strained slightly along each independent direction, its atoms are relaxed, and the elastic constants are read from the stresses, in the ground state's own method and magnetic order. The moduli are Hill's means for a dense polycrystal at 0 K. They say how a perfect crystal gives at first, and nothing of when it yields or breaks. Our DFT code, VASP or ABINIT gives the forces and stresses, and our own scripts fit the constants to them. Outside our DFT code they also relax the atoms, and they correct VASP's stress for its cutoff."}, "notes": ["VASP strained the relaxed crystal, in rVV10."], "structure": {"origin_choice": 2, "cell": {"a": 5.667, "c": 12.723}, "sites": [["Ba", "4a", 0, 0.25, 0.125], ["W", "4b", 0, 0.25, 0.625], ["O", "16f", 0.1284, 0.0182, 0.7044]], "relaxed_in": "rVV10", "starting_structure": "a calculated one from the Materials Project"}, "values": {"bulk_modulus_in_GPa": 65, "shear_modulus_in_GPa": 26, "Young's_modulus_in_GPa": 70}, "notes_on_the_results": {"notes": ["Elastic constants in GPa (atoms relaxed under strains of about 1%, x along a and y in the plane of a and b): C₁₁ = 99.9, C₁₂ = 60.1, C₁₃ = 46.3, C₃₃ = 87.3, C₄₄ = 28.8, C₆₆ = 38.0, C₁₆ = −11.2.", "A polycrystal, by Hill's mean: bulk modulus 65.3 GPa, shear modulus 26.4 GPa, Young's modulus 69.8 GPa, Poisson's ratio 0.32."]}, "run_times": {"this_calculation": ["The learned potential PET-OMat, finite-difference Hessian to precondition DFT's relaxation, 5 runs (12 atoms): 10 to 11 s each on 4 vCPUs (AMD EPYC), summing to 51 s.", "VASP, rVV10 relaxation in a fixed cell for the elastic constants, 5 runs (12 atoms, 5×5×5 k-mesh): from 4.0 min (2 steps) to 12 min (4 steps) on 16 vCPUs, summing to 38 min.", "Together these used 10 vCPU-hours."]}}